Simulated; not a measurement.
{"formula": "Rb3Fe2Se4", "space_group": "Pnma", "property": "a calculation that gave no result", "of": {"calculation": "magnetocrystalline anisotropy", "settings": {"functional": "r2SCAN", "self-consistent": false}}, "method": {"name": "magnetocrystalline anisotropy, for the crystal as relaxed in r²SCAN+rVV10", "program": "dft"}, "notes": ["The remaining notes are on the crystal's structure and ground state.", "Without a U, the gap in r²SCAN+rVV10 of a compound with moments on an open d shell can be several times too narrow.", "r²SCAN+rVV10 can choose the wrong magnetic order, or give one to a crystal that really has none."], "structure": {"cell": {"a": 7.687, "b": 11.221, "c": 12.447}, "sites": [["Rb", "4c", 0.0855, 0.25, 0.2326], ["Rb", "8d", 0.072, 0.0678, 0.8654], ["Fe", "8d", 0.0468, 0.1299, 0.5284], ["Se", "4c", 0.2948, 0.25, 0.4672], ["Se", "4c", 0.4109, 0.25, 0.8347], ["Se", "8d", 0.1503, 0.5561, 0.6074]], "relaxed_in": "r²SCAN+rVV10", "starting_structure": "a measured one from the Crystallography Open Database"}, "ground_state": {"method": "r²SCAN+rVV10", "program": "dft", "energy_above_hull_meV_per_atom": 0, "magnetic_order": "antiferromagnetic"}, "notes_on_the_results": {"notes": ["The anisotropy is not settled, since the spins' response to spin–orbit coupling comes out unstable. An unstable response may be the method's fault, or the calculated collinear order may be no minimum."]}, "run_times": {"this_calculation": ["r²SCAN single point with force-theorem magnetic anisotropy, stopped by an error, 3 runs (36 atoms, 12 k-points, spin-polarised): 6.2 to 15 min each on 16 vCPUs (AMD EPYC), summing to 30 min."]}}